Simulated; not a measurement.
{"material": "amorphous Si₈₂B₁₈ oxynitride with 82% N", "nominal_atomic_percent": {"B": 7.64, "N": 47.17, "O": 10.36, "Si": 34.83}, "how_its_cells_were_made": "The learned potential PET-MAD-S 1.6 cooled 6 melts of about 100 atoms (starting temperature 3800 to 4200 K) at 110 K/ps, with its pressure corrected to DFT's, to 45% of their starting temperature, and then to 300 K in a few ps. VASP, in r²SCAN+rVV10 without spin, then relaxed each glass's atoms and volume at 0 K. Springs kept the hot anions from pairing. So fast a quench leaves more disorder than a real glass has, and the composition may really crystallise or unmix.", "cell": "Number 6 of 6. One cell's values scatter about the glass's.", "atoms_in_the_cell": {"B": 8, "N": 46, "O": 11, "Si": 34}, "structure": {"method": "A learned potential's quench, last relaxed in r²SCAN+rVV10 by our DFT code.", "cubic_cell_side_angstrom": 10.208, "positions_angstrom": {"B": [[7.62, 9.46, 2.39], [0.49, 1.38, 7.65], [8.04, 3.3, 3.61], [0.32, 7.79, 8.0], [1.73, 2.77, 4.41], [5.46, 3.49, 7.49], [9.06, 5.66, 4.33], [7.11, 6.84, 3.08]], "N": [[0.73, 6.46, 7.64], [9.94, 1.49, 8.87], [7.0, 6.51, 1.53], [4.14, 10.0, 3.12], [2.68, 4.41, 7.84], [9.54, 5.57, 0.87], [2.34, 1.53, 9.7], [5.71, 8.84, 0.12], [2.06, 6.37, 9.99], [4.32, 7.62, 2.38], [2.23, 3.99, 5.01], [5.88, 4.41, 8.48], [4.89, 6.58, 9.88], [8.99, 9.29, 2.77], [2.36, 1.48, 4.66], [8.25, 4.98, 6.9], [8.28, 3.58, 9.54], [5.09, 8.24, 5.29], [7.97, 3.71, 2.22], [3.61, 3.75, 10.01], [6.4, 8.35, 7.75], [2.86, 9.19, 0.54], [4.29, 9.94, 8.51], [4.78, 1.23, 0.61], [7.89, 9.2, 5.48], [3.61, 7.24, 7.68], [1.58, 5.19, 2.53], [10.19, 8.51, 5.08], [0.09, 5.72, 5.01], [1.66, 9.02, 3.06], [5.86, 0.57, 6.29], [5.44, 4.16, 1.22], [2.51, 6.95, 4.89], [6.75, 8.46, 3.08], [0.24, 0.53, 6.54], [6.03, 3.34, 6.22], [9.23, 8.35, 7.66], [8.43, 6.76, 3.75], [0.43, 3.07, 0.9], [7.82, 6.33, 9.11], [3.06, 2.55, 2.28], [1.93, 1.99, 7.27], [6.87, 1.0, 9.03], [2.53, 9.25, 5.87], [0.58, 7.81, 1.12], [7.61, 2.33, 4.56]], "O": [[8.45, 4.37, 4.48], [8.23, 2.35, 7.12], [0.42, 0.34, 1.07], [0.28, 3.89, 6.9], [5.0, 2.07, 4.02], [4.55, 2.37, 7.91], [6.25, 5.7, 3.53], [8.4, 8.34, 10.17], [0.72, 2.82, 3.49], [1.18, 8.63, 8.7], [7.22, 0.3, 1.6]], "Si": [[0.29, 9.24, 2.02], [8.28, 2.04, 8.7], [1.84, 3.63, 6.63], [3.16, 8.92, 2.21], [1.74, 8.08, 10.11], [6.61, 4.85, 2.17], [3.54, 7.83, 6.05], [4.94, 8.11, 8.78], [8.37, 6.75, 0.44], [8.73, 8.38, 4.2], [5.12, 8.62, 3.6], [2.37, 6.08, 8.3], [7.87, 7.95, 8.58], [2.99, 2.87, 8.7], [6.34, 9.08, 6.17], [0.73, 1.57, 0.06], [4.29, 2.84, 1.08], [9.92, 5.4, 6.68], [0.95, 6.12, 1.15], [3.62, 1.38, 3.51], [5.46, 0.85, 7.93], [1.52, 3.44, 2.19], [6.21, 0.27, 0.33], [5.44, 7.44, 1.05], [7.79, 3.52, 6.0], [9.41, 9.37, 6.31], [6.07, 1.93, 5.21], [3.53, 0.34, 9.94], [7.57, 4.83, 8.48], [1.94, 0.62, 6.05], [1.67, 5.53, 4.31], [4.92, 4.87, 9.88], [1.59, 8.43, 4.66], [9.08, 3.9, 0.84]]}}, "density": {"method": "The volume that VASP's r²SCAN+rVV10 gave after the learned potential's quench.", "known_error": "It was 4% from the measured density (root mean square) in 45 oxide glasses and dense films.", "g_per_cm3": 2.91}, "thermal_conductivity": {"method": "Calculated by the harmonic theory of Allen and Feldman, in r²SCAN+rVV10 without spin, by our plane-wave PAW DFT code. That relaxed the cell's atoms again at its volume, to 0.003 eV/Å, and found its force constants by perturbation theory, at 500 eV and Γ. They were interpolated to 4×4×4 wavevectors, with the long-ranged forces of the Born charges. A mode's diffusivity sums its couplings to the others by the heat flux, and we gave that sum's delta function a Gaussian's standard deviation of 2 meV, which is four spacings of the lower half of the modes. The modes have Bose–Einstein statistics, and the structure is frozen at every temperature. Anharmonicity, the long free paths of sound waves, any electrons' heat and a film's interfaces are left out.", "known_error": "It usually reads low, and it failed its check on films. For about 55 bulk oxide glasses at room temperature, it gave a median 0.8 of the measured value, and 0.65 to 1.1 for eight in ten. About a quarter of those were measured as diffusivities, which we multiplied by our own heat capacities. For 19 oxide and nitride films the median was 0.8 too, but that range was 0.5 to 1.6, and it predicted the changes between one laboratory's films no better than assuming none. In–Zn and In–Ga–Zn oxides read 0.45 to 0.75, and no oxide of Hf or Zr could be checked. Other temperatures are nearly unchecked, and the cold values can be much lower still, as Si₃N₄'s was at 100 K.", "cautions": ["Some of these results are doubtful; see the notes after them."], "at_300_k_w_per_m_k": 1.31, "along_x_y_and_z_at_300_k_w_per_m_k": [1.29, 1.25, 1.4], "by_temperature_w_per_m_k": {"100 K": 0.457, "150 K": 0.754, "200 K": 0.99, "250 K": 1.17, "300 K": 1.31, "400 K": 1.5, "500 K": 1.61, "600 K": 1.69}, "notes_on_the_results": {"cautions": ["In this cell, halving or doubling the Gaussian changes the value at 100 K by 18%."]}}, "dielectric_response": {"method": "Perturbation theory in r²SCAN+rVV10 by our DFT code, on a shifted 2×2×2 mesh, with the ions' part from the harmonic modes at Γ. One soft mode can dominate that part in a cell.", "known_error": "These weren't themselves checked against measurements. In 356 oxide cells both constants were a median 2% above those of a method in VASP, whose static constant erred by about 25% against measured oxides. That one was 1.6 to 1.8 times too high for five of nine films with much La or Zr, and only 0.4 to 0.6 of the four highest measured constants, those of Nb₂O₅, SrTa₂O₆, LaLuO₃ and a bismuth borate.", "electronic_dielectric_constant": 3.74, "static_dielectric_constant": 7.39, "mean_born_charges_e": {"B": 2.15, "N": -2.36, "O": -1.9, "Si": 3.3}}, "run_times": ["r²SCAN+rVV10 relaxation, perturbation theory with a field and Allen–Feldman sums in our DFT code (99 atoms): 344 s on 16 vCPUs (AMD EPYC)."]}